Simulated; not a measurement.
{"formula": "CoPt3", "space_group": "Pm-3m", "property": "the elastic constants, and the bulk, shear and Young's moduli, in HSE06+D3", "method": {"name": "small strains in HSE06, starting from the crystal as relaxed in HSE06+D3", "program": "dft", "run_in": "HSE06+D3", "in_general": "The crystal is relaxed in HSE06, with D3 dispersion if its ground state is in HSE06+D3 or has layers, chains or molecules, and strained slightly along each independent direction, in its magnetic order. Each cell's atoms are relaxed on a coarse k-mesh, and r²SCAN's change of stress on a fine one corrects for that, except in magnetic, correlated or nearly gapless insulators. The moduli are Hill's means at 0 K. The DFT code relaxes the crystal and each strained cell's atoms, and gives the stresses. Our own scripts combine them and fit the constants.", "caveats": ["Those differ slightly, which adds to the error of any difference between the runs, and can by itself fail a check."]}, "caution": "Some of these results are doubtful; see the notes after them.", "structure": {"cell": {"a": 3.831}, "sites": [["Co", "1a", 0, 0, 0], ["Pt", "3c", 0, 0.5, 0.5]], "relaxed_in": "HSE06+D3", "starting_structure": "a measured one from the Crystallography Open Database"}, "values": {"bulk_modulus_in_HSE06+D3_in_GPa": 262, "shear_modulus_in_HSE06+D3_in_GPa": 107, "Young's_modulus_in_HSE06+D3_in_GPa": 283}, "notes_on_the_results": {"notes": ["The DFT code strained the relaxed crystal in HSE06+D3. Its largest moment is 2.48 μB. Its stresses are corrected for a coarse k-mesh by runs of r²SCAN+rVV10. r²SCAN has next to no gap there, so that correction is rough. HSE06 is poor for d metals. In a magnetic alloy or element, HSE06+D3 has several states of the d orbitals, and one of lower symmetry may lie below this one. In our tests in HSE06 one did in four of eight such metals, by 0.04 to 0.21 eV per atom.", "Elastic constants in GPa (atoms relaxed under strains of about 2%): C₁₁ = 357, C₁₂ = 214, C₄₄ = 141.", "A polycrystal, by Hill's mean: bulk modulus 262 GPa, shear modulus 107 GPa, Young's modulus 283 GPa, Poisson's ratio 0.32.", "With 686 k-points on the coarse mesh in place of 500, the bulk and shear moduli are 263 and 108 GPa, and single strains' stiffnesses move by up to 2%.", "Held at the hybrid's lattice and not its own, and with its atoms relaxed, r²SCAN+rVV10 gives a bulk modulus of 281 GPa and a shear modulus of 111 GPa."], "on_the_method": {"caveats": ["The DFT code strained the relaxed crystal in HSE06+D3. Its largest moment is 2.48 μB. Its stresses are corrected for a coarse k-mesh by runs of r²SCAN+rVV10.", "With 686 k-points on the coarse mesh in place of 500, the bulk and shear moduli are 263 and 108 GPa, and single strains' stiffnesses move by up to 2%.", "r²SCAN has next to no gap there, so that correction is rough. HSE06 is poor for d metals. In a magnetic alloy or element, HSE06+D3 has several states of the d orbitals, and one of lower symmetry may lie below this one. In our tests in HSE06 one did in four of eight such metals, by 0.04 to 0.21 eV per atom."]}}, "run_times": {"this_calculation": ["r²SCAN+rVV10 relaxation in a fixed cell for the elastic constants, 3 runs (4 atoms, 19×19×19 k-mesh, spin-polarised, 1 step): 24 s to 2.1 min each on 16 vCPUs, summing to 4.5 min.", "HSE06+D3 relaxation in a fixed cell for the elastic constants, 3 runs (4 atoms, 500 k-points, spin-polarised, 1 step): 46 s to 3.4 min each on 16 vCPUs, summing to 6.2 min.", "r²SCAN+rVV10 single point for the elastic constants, 5 runs (4 atoms, spin-polarised): from 13 s (500 k-points) to 29 s (686 k-points) on 4 vCPUs (Intel Xeon), summing to 2.0 min.", "r²SCAN+rVV10 single point for the elastic constants (4 atoms, 19×19×19 k-mesh, spin-polarised): 67 s on 4 vCPUs (Intel Xeon).", "r²SCAN+rVV10 single point for the elastic constants, 2 runs (4 atoms, 19×19×19 k-mesh, spin-polarised): 43 to 84 s each on 16 vCPUs.", "HSE06+D3 single point for the elastic constants, 2 runs (4 atoms, 686 k-points, spin-polarised): 2.7 to 3.6 min each on 16 vCPUs (Intel Xeon).", "Together these used 5.3 vCPU-hours."]}}